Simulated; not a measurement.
{"formula": "AuAlTe2", "space_group": "Pccm", "property": "Seebeck coefficient against doping and temperature", "of": {"carriers": "holes"}, "method": {"name": "Boltzmann equation at a constant relaxation time, on HSE06's bands with spin–orbit coupling, as our own script fitted them to its levels and r²SCAN's", "program": "The DFT code and BoltzTraP2 26.3.1", "known_error": "In our only tests with gaps over 1 eV in r²SCAN, on three oxides and TiCoSb, whose gaps reach 2.2 eV, it fell short of all 14 measured coefficients, typically by a third."}, "notes": ["BoltzTraP2 interpolated the bands from 156 k-points that symmetry leaves distinct, and misses further points near the edges by about 1 meV.", "Each mass is that of one parabolic band with as many holes and the same conductivity or Seebeck coefficient.", "The values without an axis are for grains of all orientations side by side.", "While one sign of carrier conducts, the coefficient depends on how the relaxation time changes with energy, and not on its length. The second set of values has scattering in proportion to the density of states, which in doped crystals missed measurements by more, nearly always falling short, and sometimes had the wrong sign.", "Doping only moves the Fermi level in the static crystal's bands, which is crude at 10²¹ per cm³. Phonon drag and polarons are left out, and whether the crystal can be so doped or so heated isn't calculated.", "The remaining notes are on the crystal's structure and ground state.", "Without spin–orbit coupling, a narrow gap in r²SCAN+rVV10 of a compound of Sb, Te, Hg or Tl can be too wide as well as too narrow.", "With spin–orbit coupling a gap in r²SCAN+rVV10 is usually too narrow, so it needn't be nearer the real one than the gap without."], "values": {"net_doping_per_cm3": [1e+18, 1e+19, 1e+20, 1e+21], "seebeck_coefficient_microvolt_per_K": {"300 K": [409, 218, 75, 39], "600 K": [507, 312, 143, 68], "900 K": [577, 381, 203, 93]}, "seebeck_coefficient_with_scattering_by_density_of_states_microvolt_per_K": {"300 K": [355, 169, 40, -3], "600 K": [445, 250, 84, -7], "900 K": [499, 303, 122, 2]}, "seebeck_coefficient_by_axis_microvolt_per_K": {"a": {"300 K": [407, 216, 72, 25], "600 K": [502, 306, 136, 43], "900 K": [564, 368, 186, 61]}, "b": {"300 K": [415, 224, 82, 30], "600 K": [518, 323, 152, 51], "900 K": [584, 388, 205, 72]}, "c": {"300 K": [408, 217, 74, 48], "600 K": [507, 312, 144, 82], "900 K": [583, 387, 211, 110]}}, "conductivity_over_relaxation_time_1e18_per_ohm_m_s": {"300 K": [0.059, 0.58, 5.2, 41], "600 K": [0.054, 0.54, 5.0, 39], "900 K": [0.05, 0.49, 4.7, 36]}, "conductivity_over_relaxation_time_by_axis_1e18_per_ohm_m_s": {"a": {"300 K": [0.057, 0.56, 4.8, 30], "600 K": [0.051, 0.5, 4.6, 27], "900 K": [0.045, 0.45, 4.1, 24]}, "b": {"300 K": [0.026, 0.26, 2.5, 21], "600 K": [0.025, 0.25, 2.5, 19], "900 K": [0.024, 0.24, 2.3, 17]}, "c": {"300 K": [0.095, 0.93, 8.2, 74], "600 K": [0.086, 0.85, 7.9, 70], "900 K": [0.08, 0.79, 7.5, 66]}}, "undoped_seebeck_coefficient_microvolt_per_K": {"900 K": -151}, "undoped_seebeck_coefficient_with_scattering_by_density_of_states_microvolt_per_K": {"900 K": -431}, "undoped_seebeck_coefficient_by_axis_microvolt_per_K": {"a": {"900 K": 60}, "b": {"900 K": -514}, "c": {"900 K": -28}}, "undoped_conductivity_over_relaxation_time_1e18_per_ohm_m_s": {"900 K": 0.00068}, "undoped_conductivity_over_relaxation_time_by_axis_1e18_per_ohm_m_s": {"a": {"900 K": 0.00049}, "b": {"900 K": 0.0006}, "c": {"900 K": 0.00095}}, "undoped_carriers_of_each_sign_per_cm3": {"900 K": 5600000000000000.0}, "fermi_level_below_the_valence_band_top_eV": {"300 K": [-0.06, 0.01, 0.14, 0.45], "600 K": [-0.17, -0.05, 0.11, 0.43], "900 K": [-0.32, -0.14, 0.07, 0.41]}, "conductivity_mass_in_electron_masses": {"300 K": [0.48, 0.48, 0.54, 0.68], "600 K": [0.52, 0.53, 0.57, 0.73], "900 K": [0.57, 0.57, 0.6, 0.79]}, "seebeck_mass_in_electron_masses": {"300 K": [0.52, 0.52, 0.56, 1.3], "600 K": [0.56, 0.56, 0.61, 1.2], "900 K": [0.64, 0.65, 0.71, 1.1]}, "highest_power_factor_over_relaxation_time_1e10_W_per_m_K2_s": {"300 K": 6.5, "600 K": 18, "900 K": 31}, "doping_at_that_power_factor_per_cm3": {"300 K": 9e+20, "600 K": 9e+20, "900 K": 8e+20}, "seebeck_coefficient_at_that_power_factor_microvolt_per_K": {"300 K": 42, "600 K": 73, "900 K": 101}, "with_a_coefficient_of_at_least_100_microvolt_per_K": {"highest_power_factor_over_relaxation_time_1e10_W_per_m_K2_s": {"300 K": 3.2, "600 K": 12}, "doping_at_that_power_factor_per_cm3": {"300 K": 3e+19, "600 K": 3e+20}, "seebeck_coefficient_at_that_power_factor_microvolt_per_K": {"300 K": 135, "600 K": 100}}, "gap_of_these_bands_eV": 1.38}, "structure": {"cell": {"a": 5.292, "b": 7.152, "c": 6.552}, "sites": [["Au", "2a", 0, 0, 0], ["Al", "2g", 0, 0.5, 0.25], ["Te", "4q", 0.2814, 0.2955, 0]], "relaxed_in": "r²SCAN+rVV10", "starting_structure": "a calculated one from the Alexandria database"}, "ground_state": {"method": "r²SCAN+rVV10", "program": "dft", "energy_above_hull_meV_per_atom": 32, "magnetic_order": "none"}, "notes_on_the_results": {"notes": ["The bands are r²SCAN's, corrected by a fit to HSE06's own levels at 41 k-points. Near the edges the fit misses a point that is left out of it by about 7 meV, on average.", "The bands have a gap of 1.38 eV, against a gap of 1.07 eV in r²SCAN with spin–orbit coupling.", "Within 0.3 eV of their top, the valence bands have maxima at the zone-boundary point k = (0, 0.5, 0) (one valley). Here k is in the reciprocal axes of the conventional cell. Valleys with a barrier of under 15 meV between them count as one.", "The undoped values hang on the gap, and the coefficient above all on the assumption that electrons and holes have the same relaxation time. At 900 K they hold only for a perfect crystal, since a real one's defects can outnumber so few carriers. At 300 and 600 K the gap is too wide for the sums to give them.", "The highest power factor is sought among the dopings of 10¹⁷ to 10²¹ per cm³ that give the coefficient the carriers' own sign, and leave the Fermi level within 0.5 eV of the gap. At 300 and 600 K its coefficient is under 100 μV/K in size, so the carriers' own conduction of heat would leave a poor thermoelectric.", "The remaining notes are on the crystal's structure and ground state.", "Another structure of this formula, one from OQMD in space group Ibam, lies 24 meV per atom below the crystal."]}, "run_times": {"this_property": ["r²SCAN single point, 2 runs (8 atoms): 11 s (48 k-points) and 13 s (160 k-points) on 4 vCPUs (AMD EPYC).", "r²SCAN single point with band energies, 3 runs (8 atoms, 48 k-points): from 7 s (bands at 8 k-points) to 13 s (bands at 72 k-points) on 4 vCPUs (AMD EPYC), summing to 28 s.", "r²SCAN+SOC single point with band energies, 4 runs (8 atoms, 48 k-points): from 5 s (bands at 9 k-points) to 41 s (bands at 88 k-points) on 16 vCPUs, summing to 1.7 min.", "Gaussian-process model of a hybrid's correction to the bands, 3 runs: 1 to 2 s each on 4 vCPUs (AMD EPYC), summing to 4 s.", "HSE06+SOC single point with band energies, 2 runs (8 atoms, 16 k-points, light settings): 1.8 min (bands at 14 k-points) and 2.1 min (bands at 18 k-points) on 16 vCPUs (Intel Xeon).", "BoltzTraP2, band interpolation and Boltzmann transport (8 atoms, 7 bands, 156 irreducible k-points): 4 s on 4 vCPUs (AMD EPYC).", "BoltzTraP2, band interpolation and search for valleys (8 atoms, 7 bands, 156 irreducible k-points): 2 s on 4 vCPUs (AMD EPYC).", "Together these used 94 vCPU-minutes."]}}